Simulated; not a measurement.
{"formula": "BaPdAuGe2", "space_group": "P4/nmm", "property": "electric field gradients and quadrupole couplings", "method": {"name": "r²SCAN", "program": "our DFT code", "known_error": "These runs use's own PAW data, which differ from the ground state's."}, "notes": ["The gradients are for atoms at rest. Vzz is the tensor's principal value of largest size. A coupling is the size of eQVzz/h, for the isotope's tabulated quadrupole moment Q (Stone, IAEA, INDC(NDS)-0833, 2021). A site's number counts its element's sites in the structure's order.", "Spin–orbit coupling is left out, which can move the gradients at and beside Au. In our tests it moved some heavy elements' by next to nothing, and Bi's in Bi₂Se₃ by over half."], "caution": "Some of these results are doubtful; see the notes after them.", "structure": {"origin_choice": 2, "cell": {"a": 4.58, "c": 10.406}, "sites": [["Ba", "2c", 0.25, 0.25, 0.2543], ["Pd", "2c", 0.25, 0.25, 0.6163], ["Au", "2a", 0.75, 0.25, 0], ["Ge", "2b", 0.75, 0.25, 0.5], ["Ge", "2c", 0.25, 0.25, 0.866]], "relaxed_in": "r²SCAN", "starting_structure": "a calculated one from the Open Quantum Materials Database"}, "values": {"sites": {"Ba": {"Vzz_1e21_V_per_m2": 1.08, "asymmetry": 0.0, "isotope": "137Ba", "quadrupole_coupling_size_MHz": 6.15, "highest_NQR_line_MHz": 3.08}, "Pd": {"Vzz_1e21_V_per_m2": -0.33, "asymmetry": 0.0, "isotope": "105Pd", "quadrupole_coupling_size_MHz": 5.25, "highest_NQR_line_MHz": 1.57}, "Au": {"Vzz_1e21_V_per_m2": 2.8, "asymmetry": 0.0, "Vzz_axis": "along c", "isotope": "197Au", "quadrupole_coupling_size_MHz": 37.1, "highest_NQR_line_MHz": 18.5}, "Ge1": {"Vzz_1e21_V_per_m2": -8.98, "asymmetry": 0.0, "isotope": "73Ge", "quadrupole_coupling_size_MHz": 42.6, "highest_NQR_line_MHz": 7.09}, "Ge2": {"Vzz_1e21_V_per_m2": 1.52, "asymmetry": 0.0, "isotope": "73Ge", "quadrupole_coupling_size_MHz": 7.19, "highest_NQR_line_MHz": 1.2}}}, "ground_state": {"method": "r²SCAN", "program": "our DFT code", "energy_above_hull_meV_per_atom": 37, "magnetic_order": "none"}, "notes_on_the_results": {"notes": ["By Löwdin's projections in our DFT code, Au's d orbitals hold 9.60 electrons, and dxy + dx²−y² − (dxz + dyz)/2 − dz² is +0.01, with z along the axis of Vzz. These counts move charge from anions to cations, so they compare only between sites with like neighbours, and to about 0.03 electron. A positive imbalance makes Vzz more positive, but uneven p orbitals, which aren't counted, often outweigh it.", "The gradient at Pd is what is left of large parts that cancel. In our repeats of gradients over 0.3 × 10²¹ V/m² that passed our other checks, our DFT code's and VASP's sizes differed by over a quarter at 3 of 36 sites of Pd.", "The gradient at Au is less sure than the known error says. Those of linear gold(I) were 11 to 38% too small, and those of square-planar gold(III) up to 1.9 mm/s off, most of all where the measured one is near zero.", "At Ba, Pd, Ge1 and Ge2, a coarser mesh of k-points may change the gradient by up to a quarter, or by 0.04 × 10²¹ V/m² where it is small."]}, "run_times": {"this_property": ["Our DFT code, r²SCAN single point with electric field gradients (10 atoms, 1,800 k-points): 83 s on 4 vCPUs (Intel Xeon).", "Our DFT code, r²SCAN single point with electric field gradients on a coarser k-mesh as a check (10 atoms, 864 k-points): 33 s on 4 vCPUs (Intel Xeon).", "Our DFT code, r²SCAN single point (10 atoms, 384 k-points): 33 s on 4 vCPUs (AMD EPYC).", "Together these used 9.9 vCPU-minutes."]}}